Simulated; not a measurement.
{"formula": "Ti3Cu4Si4", "space_group": "Immm", "property": "relaxed structure and formation energy", "method": {"name": "r²SCAN", "program": "dft", "known_error": "On alloys and other crystals with few anions or none in our tests, it missed measured formation enthalpies by 0.05 eV per atom and volumes by 1.5% on average. Its competing phases and elements may have used any of our builds. Put on one zero, their energies agreed within 0.13 meV per atom in nine of ten, but about one magnetic run in fifty ended in another state."}, "notes": ["A learned potential took the relaxation's first steps, and DFT finished it. No distortion of lower symmetry was looked for, except any that an order of spins or orbitals brings, so the crystal may be unstable against one.", "The hull is built from a list of measured and predicted phases of these elements, in the same method. Most of those were relaxed by a learned potential and then loosely by DFT, which in a few left the potential's cell as it was.", "In our tests the cohesive energies of 22 transition metals missed by 0.4 eV per atom on average, and a compound carries its elements' errors in proportion.", "The states at the Fermi level are averaged over about 0.1 eV.", "A label such as Ti1 counts that element's sites, in the structure's order.", "The formation energy is relative to ω-Ti (lower in r²SCAN than its usual form), fcc Cu and diamond Si.", "Our list of phases has no other structure of this formula, so none was compared."], "caution": "Some of these results are doubtful; see the notes after them.", "values": {"formation_energy_eV_per_atom": -0.457, "energy_above_hull_meV_per_atom": 21, "cohesive_energy_eV_per_atom": 4.85, "band_gap_eV": 0.0, "states_at_fermi_level_per_eV_per_atom": 0.42, "unenhanced_sommerfeld_coefficient_mJ_per_K2_per_mol_of_atoms": 0.99, "density_g_per_cm3": 5.69, "volume_Å3_per_atom": 13.54, "magnetic_order": "ferromagnetic", "kind_of_order_is_decided_in_this_method": true, "net_moment_μB_per_formula_unit": 1.31, "dimensions_of_bonding": 3, "is_polar": false, "nearest_neighbours_Å": {"Cu–Si": 2.28, "Ti–Si": 2.69}, "neighbours": {"Ti1": "6 Si (4 at 2.71 and 2 at 2.72 Å), 8 Cu at 3.12 Å and 4 Ti at 3.50 Å", "Ti2": "6 Si (4 at 2.69 and 2 at 2.78 Å), 6 Cu (4 at 2.78 and 2 at 2.88 Å) and 3 Ti (1 at 2.96 and 2 at 3.50 Å) [2 more Si at 3.40 Å]", "Cu": "4 Si (1 at 2.28, 2 at 2.32 and 1 at 2.36 Å), 3 Cu (1 at 2.48 and 2 at 2.78 Å) and 5 Ti (2 at 2.78, 1 at 2.88 and 2 at 3.12 Å)", "Si1": "2 Cu at 2.28 Å, 1 Si at 2.43 Å and 6 Ti (4 at 2.69 and 2 at 2.71 Å)", "Si2": "6 Cu (4 at 2.32 and 2 at 2.36 Å) and 3 Ti (1 at 2.72 and 2 at 2.78 Å)"}, "lowest_mixture_of_other_formulas": [{"formula": "TiCuSi", "space_group": "Pnma", "share_of_atoms": 0.614, "formation_energy_eV_per_atom": -0.57, "structure_is_from": "the Materials Project"}, {"formula": "TiCuSi2", "space_group": "P4/nmm", "share_of_atoms": 0.273, "formation_energy_eV_per_atom": -0.435, "structure_is_by_analogy": true}, {"formula": "Cu4Si", "space_group": "P2_13", "share_of_atoms": 0.114, "formation_energy_eV_per_atom": -0.081, "structure_is_from": "our own calculations"}], "energy_above_that_mixture_meV_per_atom": 21}, "structure": {"cell": {"a": 3.765, "b": 6.336, "c": 12.487}, "sites": [["Ti", "2a", 0, 0, 0], ["Ti", "4j", 0.5, 0, 0.3813], ["Cu", "8l", 0, 0.3044, 0.3269], ["Si", "4h", 0, 0.1915, 0.5], ["Si", "4i", 0, 0, 0.2174]], "relaxed_in": "r²SCAN", "before_relaxation": {"source": "a calculated one from the Alexandria database", "space_group": "Immm", "cell": {"a": 3.786, "b": 6.373, "c": 12.598}, "sites": [["Ti", "2a", 0, 0, 0], ["Ti", "4j", 0.5, 0, 0.3813], ["Cu", "8l", 0, 0.3046, 0.3276], ["Si", "4h", 0, 0.1911, 0.5], ["Si", "4i", 0, 0, 0.2178]]}}, "notes_on_the_results": {"notes": ["The relaxed crystal is itself among the listed phases, one built by analogy with a form of Hf₃Cu₄Si₄.", "DFT often gives a metal weak moments that the real one lacks, so this one's may not be real."]}, "run_times": {"relaxation_and_ground_state": ["The learned potential PET-MAD, first guess at the structure, which DFT may not use (11 atoms): 16 s on 4 vCPUs (Intel Xeon).", "r²SCAN single point, 5 runs (11 atoms): from 12 s (72 k-points, spin-polarised) to 35 s (288 k-points, spin-polarised, light settings) on 4 vCPUs (AMD EPYC), summing to 1.8 min.", "r²SCAN single point, 7 runs (spin-polarised): from 8 s (11 atoms, 480 k-points, light settings) to 24 s (22 atoms, 144 k-points, light settings) on 16 vCPUs (AMD EPYC), summing to 1.9 min.", "r²SCAN relaxation (11 atoms, 240 k-points, spin-polarised, 5 steps): 15 s on 16 vCPUs (AMD EPYC).", "r²SCAN single point, 6 runs (22 atoms, spin-polarised, light settings): from 50 s (144 k-points) to 3.7 min (216 k-points) on 16 vCPUs (AMD EPYC), summing to 11 min.", "r²SCAN single point with band energies (11 atoms, 648 k-points, bands at 249 k-points, spin-polarised): 25 s on 16 vCPUs (AMD EPYC).", "Together these used 3.8 vCPU-hours."]}}